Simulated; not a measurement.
{"material": "A free film of wurtzite (P6₃mc) ZnO with (0001) faces, 7 layers of cations thick, in a 2×2 cell, at its crystal's own lattice, with 2 × (OH⁻ added on the polarisation's positive face and H⁺ added on its negative one) in the cell, doped with 1 × (1 Ga for Zn and 1 N for O) in the cell", "series": ["A free film of wurtzite (P6₃mc) ZnO with (0001) faces, 7 layers of cations thick, in a 2×2 cell, at its crystal's own lattice, with 2 × (OH⁻ added on the polarisation's positive face and H⁺ added on its negative one) in the cell, doped with 1 × (a dopant's neutral group) in the cell. What changes is the dopant."], "method": "Plane-wave PAW DFT in VASP 6.6.1, with static nuclei and a 600 eV cutoff, on a neutral periodic film of Zn27GaO29H4N with 14 Å of vacuum and a dipole correction. It was cut from the crystal's r²SCAN+rVV10 structure (indexed on a cell of 3.231, 3.231 and 5.200 Å at 90.0°, 90.0° and 120.0°), with a face of 6.461 × 6.461 Å at 60.0°. Energies are on a 3×3 k-mesh. Levels are on a 3×3 one with Γ, which can miss a band's edge, and so are HSE06's energies, as differences from r²SCAN+rVV10's. One-shot HSE06 is HSE06's energy and levels on r²SCAN+rVV10's orbitals, without self-consistency. There is no vibrational energy, substrate or electrode. The cell has 28 cation sites, 4 in each layer, so the dopants aren't dilute. At each depth the learned potential PET-MAD, with an electrostatic term of ours, searched their sites and surroundings, from the undoped film's r²SCAN+rVV10 structure. The dopants stay in the named layers of cations, or for an anion beside them, and anything that only balances their charge may lie about a layer further. The middle is only 3 layers under a face's, so it isn't the bulk. The faces' water and hydroxyls start as in the undoped film. Their protons may move, and their O may be replaced or taken, but they weren't otherwise searched again. A vacancy is the undoped film's site that ends empty, so one at an adsorbed water's or hydroxyl's place means that this has filled the vacancy in the lattice. r²SCAN+rVV10 relaxed the lowest few, with every atom free and steps from PET-MAD, and the other functionals' values are single points on the lowest that keeps the phase, or failing that the lowest. For the solution energy the undoped film takes up 1 cation of β-Ga2O3 and 1 NH3 and gives off 1 cation of wurtzite ZnO and 1.5 H2O, with molecules as free ones at 0 K. By our own mark, a doped film keeps its phase if the bonds of the half of its cations that lie furthest from the dopants are, as vectors, within 0.16 Å of the undoped film's on average.", "known_errors": ["r²SCAN+rVV10's segregation energies, against 4 estimated from annealed surfaces (Y in ZrO2 and Al2O3, Ca in MgO and Mg in Al2O3): 143% off on average (our mark is 50%), and 3 are too large in size; 4 of 4 have the right sign. This missed our marks. Their trends across dopants, and the solution energies, are unchecked.", "The crystals' ionisation energies in HSE06, one-shot or self-consistent, against 9 from photoemission on oxides and GaN: 7% off on average (our mark is 10%), and 3 are too large in size; the changes between them are 71% off (mark 50%), and 24 of 27 go the right way. This missed our marks.", "A search with twice the effort, from another seed, found a lower form, by over 0.05 eV a cell, in 3 of 35 of the dopants' depths that keep their phase. The largest gain was 1.05 eV a cell, or 70% of their mean solution energy.", "With hydrogen on the faces, the levels depend on which of several nearly tied arrangements is lowest. In 33 of our first 94 watered films with several forms, those within 0.1 eV of each other differed by over 0.5 eV in the vacuum's step, and by up to 1.9 eV, or 30% of an ionisation energy.", "In PBEsol, Quantum ESPRESSO's energies for each area differ from VASP's by 1.1% on average, in 82 of our bare films.", "On average over the 27 of our bare ZnO films that had both, one-shot HSE06 differs from self-consistent HSE06 by 0.4% in the energy for each area, +0.32 eV (+5.0%) in the ionisation energy and +0.09 eV (+3.4%) in the gap.", "A dopant's own empty level may be further off. One-shot gaps are wider than self-consistent ones by 10% in TiO2, 32% in CeO2, and within 5% of them in our other compounds that had both.", "A doped film often has several nearly tied forms, and which is lowest can change the vacuum's step by 1 eV, or as much as its whole size."], "thickness_at_the_crystal's_density_nm": 1.82, "the_polarisation's_positive_face": "top", "segregation_energy_eV_per_Ga": {"about": "The film's energy with the dopants there, over that with them in its middle.", "in the top layer": {"r²SCAN+rVV10": -0.315, "r²SCAN": -0.346, "PBEsol": -0.352, "LDA": -0.3, "one-shot HSE06": -0.375, "methods_agree_on_the_sign": "yes"}, "in the bottom layer": {"r²SCAN+rVV10": -1.267, "r²SCAN": -1.285, "PBEsol": -1.151, "LDA": -1.209, "one-shot HSE06": -1.303, "methods_agree_on_the_sign": "yes"}}, "about_the_edges": "Against the vacuum beside each face. The film's own edges are its last filled and first empty levels, wherever in the film they lie.", "the_undoped_film's_own_edges_eV": {"r²SCAN+rVV10": {"top": {"ionisation_energy": 4.25, "electron_affinity": 3.02}, "bottom": {"ionisation_energy": 4.67, "electron_affinity": 3.44}, "gap": 1.23}, "one-shot HSE06": {"top": {"ionisation_energy": 5.31, "electron_affinity": 2.73}, "bottom": {"ionisation_energy": 5.73, "electron_affinity": 3.14}, "gap": 2.58}}, "about_the_sites": "Coordinations are Hoppe's effective ones, with their weighted bond lengths, and charges are Bader's.", "with_the_dopants": {"in the top layer": {"search": "PET-MAD relaxed 859 starts, of which 0 left the phase, and r²SCAN+rVV10 relaxed 3. Of PET-MAD's starts, 1 came from the forms that like dopants or hosts take. The others ended +0.00 and +0.13 eV from this one.", "r²SCAN+rVV10_change_in_the_bonds_far_from_them_A": 0.01, "that_change_in_each_layer_from_the_top_A": [0.52, 0.12, 0.04, 0.01, 0.01, 0.0, 0.0], "solution_energy_eV_per_Ga": {"r²SCAN+rVV10": 1.199, "r²SCAN": 1.134, "PBEsol": 0.827, "LDA": 1.075, "one-shot HSE06": 0.92, "methods_agree_on_the_sign": "yes"}, "change_from_the_undoped_film_in_the_top's_vacuum_over_the_bottom's_eV": {"r²SCAN+rVV10": 1.07, "r²SCAN": 1.08, "PBEsol": 0.98, "LDA": 1.0}, "the_film's_own_edges_eV": {"r²SCAN+rVV10": {"top": {"ionisation_energy": 5.13, "electron_affinity": 4.07}, "bottom": {"ionisation_energy": 4.48, "electron_affinity": 3.42}, "gap": 1.06}, "one-shot HSE06": {"top": {"ionisation_energy": 6.0, "electron_affinity": 3.79}, "bottom": {"ionisation_energy": 5.34, "electron_affinity": 3.14}, "gap": 2.21}}, "r²SCAN+rVV10_sites": [{"what": "Ga", "depth_under_the_top_layer_A": 0.12, "coordination": 4.0, "bond_A": 1.857, "bader_charge_e": 1.88}, {"what": "N", "depth_under_the_top_layer_A": 0.27, "distances_to_those_before_A": [3.72], "as": "1 N on 4 cations at 1.96 Å, -1.44 e"}]}, "in the middle": {"search": "PET-MAD relaxed 573 starts, of which 0 left the phase, and r²SCAN+rVV10 relaxed 1. Of PET-MAD's starts, 1 came from the forms that like dopants or hosts take.", "r²SCAN+rVV10_change_in_the_bonds_far_from_them_A": 0.01, "that_change_in_each_layer_from_the_top_A": [0.01, 0.01, 0.04, 0.09, 0.05, 0.01, 0.01], "solution_energy_eV_per_Ga": {"r²SCAN+rVV10": 1.514, "r²SCAN": 1.48, "PBEsol": 1.179, "LDA": 1.375, "one-shot HSE06": 1.295, "methods_agree_on_the_sign": "yes"}, "change_from_the_undoped_film_in_the_top's_vacuum_over_the_bottom's_eV": {"r²SCAN+rVV10": -0.23, "r²SCAN": -0.23, "PBEsol": -0.19, "LDA": -0.19}, "the_film's_own_edges_eV": {"r²SCAN+rVV10": {"top": {"ionisation_energy": 3.86, "electron_affinity": 2.85}, "bottom": {"ionisation_energy": 4.51, "electron_affinity": 3.49}, "gap": 1.02}, "one-shot HSE06": {"top": {"ionisation_energy": 4.75, "electron_affinity": 2.55}, "bottom": {"ionisation_energy": 5.4, "electron_affinity": 3.2}, "gap": 2.2}}, "r²SCAN+rVV10_sites": [{"what": "Ga", "depth_under_the_top_layer_A": 7.85, "coordination": 3.9, "bond_A": 1.889, "bader_charge_e": 1.78}, {"what": "N", "depth_under_the_top_layer_A": 8.42, "distances_to_those_before_A": [1.86], "as": "1 N on 4 cations at 1.92 Å, -1.53 e"}]}, "in the bottom layer": {"search": "PET-MAD relaxed 858 starts, of which 0 left the phase, and r²SCAN+rVV10 relaxed 1.", "r²SCAN+rVV10_change_in_the_bonds_far_from_them_A": 0.0, "that_change_in_each_layer_from_the_top_A": [0.0, 0.01, 0.0, 0.01, 0.01, 0.03, 0.15], "solution_energy_eV_per_Ga": {"r²SCAN+rVV10": 0.247, "r²SCAN": 0.195, "PBEsol": 0.028, "LDA": 0.166, "one-shot HSE06": -0.008, "methods_agree_on_the_sign": "too close to tell"}, "change_from_the_undoped_film_in_the_top's_vacuum_over_the_bottom's_eV": {"r²SCAN+rVV10": 0.01, "r²SCAN": 0.01, "PBEsol": 0.0, "LDA": 0.02}, "the_film's_own_edges_eV": {"r²SCAN+rVV10": {"top": {"ionisation_energy": 4.26, "electron_affinity": 2.98}, "bottom": {"ionisation_energy": 4.67, "electron_affinity": 3.39}, "gap": 1.28}, "one-shot HSE06": {"top": {"ionisation_energy": 5.32, "electron_affinity": 2.68}, "bottom": {"ionisation_energy": 5.72, "electron_affinity": 3.08}, "gap": 2.64}}, "r²SCAN+rVV10_sites": [{"what": "Ga", "depth_under_the_top_layer_A": 15.67, "coordination": 4.0, "bond_A": 1.875, "bader_charge_e": 1.82}, {"what": "N", "depth_under_the_top_layer_A": 16.28, "distances_to_those_before_A": [1.9], "as": "1 NH on 3 cations at 1.93 Å, -1.05 e"}]}}, "r²SCAN+rVV10_structure_with_the_dopants_in_the_bottom_layer": {"cell_A": [[6.461, 0.0, 0.0], [3.231, 5.596, 0.0], [0.0, 0.0, 33.5]], "fractional_positions": {"H": "0.0331 0.4400 0.7913; 0.5332 0.4399 0.7913; 0.3350 0.8337 0.2111; 0.8261 0.3259 0.2087", "O": "0.0210 0.4636 0.7629; 0.5211 0.4635 0.7629; 0.3322 0.8403 0.7111; 0.8322 0.8403 0.7111; 0.3372 0.3306 0.7003; 0.8373 0.3306 0.7003; 0.1635 0.6767 0.6290; 0.6633 0.6767 0.6290; 0.6721 0.1592 0.6268; 0.1722 0.1591 0.6267; 0.3324 0.3386 0.5506; 0.8325 0.3385 0.5506; 0.8357 0.8328 0.5496; 0.3355 0.8328 0.5494; 0.6668 0.1689 0.4727; 0.1669 0.1694 0.4726; 0.6677 0.6681 0.4720; 0.1671 0.6678 0.4717; 0.3340 0.8352 0.3951; 0.8343 0.3338 0.3948; 0.3357 0.3333 0.3940; 0.8331 0.8364 0.3940; 0.6660 0.6673 0.3172; 0.1690 0.6685 0.3172; 0.1679 0.1656 0.3171; 0.6698 0.1695 0.3148; 0.8254 0.8463 0.2440; 0.3471 0.3248 0.2439; 0.3334 0.8327 0.2399", "Zn": "0.6827 0.6396 0.7292; 0.1827 0.6396 0.7292; 0.1607 0.1836 0.7211; 0.6608 0.1836 0.7211; 0.3341 0.8352 0.6511; 0.8341 0.8352 0.6511; 0.3343 0.3347 0.6427; 0.8343 0.3347 0.6427; 0.1655 0.6735 0.5702; 0.6651 0.6735 0.5701; 0.6690 0.1652 0.5684; 0.1692 0.1650 0.5683; 0.3330 0.3369 0.4919; 0.8332 0.3365 0.4918; 0.8347 0.8337 0.4912; 0.3340 0.8338 0.4909; 0.6671 0.1678 0.4141; 0.1682 0.1686 0.4139; 0.6681 0.6684 0.4135; 0.1670 0.6672 0.4131; 0.8361 0.3351 0.3365; 0.3342 0.8341 0.3365; 0.3340 0.3342 0.3353; 0.8347 0.8337 0.3352; 0.6838 0.6553 0.2581; 0.1561 0.1831 0.2580; 0.1592 0.6585 0.2579", "Ga": "0.6666 0.1660 0.2574", "N": "0.8272 0.3266 0.2391"}}, "run_times": ["a crystal's r²SCAN+rVV10 relaxation in VASP, with steps from PET-MAD (4 atoms): 283 s on 8 vCPUs (AMD EPYC).", "a search of the faces with the learned potential PET-MAD, 4 runs (14 to 62 atoms): 244 to 368 s each on 16 vCPUs (AMD EPYC).", "a film's r²SCAN+rVV10 relaxation in VASP, with steps from PET-MAD, 8 runs (62 atoms): 805 to 2,209 s each on 32 vCPUs (AMD EPYC, Intel Xeon).", "a search of the dopants' sites with the learned potential PET-MAD, 16 runs (62 atoms): 63 to 269 s each on 32 vCPUs (AMD EPYC, Intel Xeon).", "a search of the dopants' sites with the learned potential PET-MAD, 2 runs (62 atoms): 18 to 22 s each on 8 vCPUs (AMD EPYC, Intel Xeon).", "a film's single points in VASP, in r²SCAN+rVV10, r²SCAN, PBEsol and the LDA, with Bader's charges by critic2, 4 runs (62 atoms): 1,707 to 3,185 s each on 32 vCPUs (AMD EPYC, Intel Xeon).", "a film's one-shot HSE06 single point in VASP, after one in r²SCAN+rVV10, 4 runs (62 atoms): 1,367 to 2,184 s each on 32 vCPUs (AMD EPYC, Intel Xeon).", "a crystal's single points in VASP, in r²SCAN+rVV10, r²SCAN, PBEsol and the LDA, with Bader's charges by critic2, 2 runs (10 to 16 atoms): 358 to 446 s each on 16 vCPUs (AMD EPYC, Intel Xeon).", "a crystal's one-shot HSE06 single point in VASP, after one in r²SCAN+rVV10, 2 runs (10 to 16 atoms): 515 to 521 s each on 16 vCPUs (AMD EPYC).", "a crystal's r²SCAN+rVV10 relaxation in VASP, with steps from PET-MAD (10 atoms): 543 s on 16 vCPUs (AMD EPYC).", "a crystal's single points in VASP, in r²SCAN+rVV10, r²SCAN, PBEsol and the LDA, with Bader's charges by critic2 (4 atoms): 258 s on 8 vCPUs (AMD EPYC).", "a crystal's one-shot HSE06 single point in VASP, after one in r²SCAN+rVV10 (4 atoms): 370 s on 8 vCPUs (AMD EPYC).", "a molecule's r²SCAN+rVV10 relaxation in VASP, and its single points in the other functionals, 2 runs (3 to 4 atoms): 344 to 457 s each on 16 vCPUs (AMD EPYC, Intel Xeon)."]}